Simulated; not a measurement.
{"formula": "Bi2O2S", "space_group": "C2/c", "property": "electric field gradients and quadrupole couplings", "method": {"name": "r²SCAN", "program": "dft", "known_error": "In our tests on 74 crystals, 83 quadrupole couplings of various elements lay typically 10% from the measured ones, and within 25% four times in five, though small ones can be far off."}, "notes": ["The gradients are for atoms at rest. Vzz is the tensor's principal value of largest size. A coupling is the size of eQVzz/h, for the isotope's tabulated quadrupole moment Q (Stone, IAEA, INDC(NDS)-0833, 2021, and for Bi arXiv:2503.19488). The gradients are calculated with harder PAW data than usual, which can change the gradients at elements other than Bi by about a tenth.", "Spin–orbit coupling is left out, which can move the gradients at and beside Bi. In our tests it moved some heavy elements' by next to nothing, and Bi's in Bi₂Se₃ by over half.", "The remaining notes are on the crystal's structure and ground state.", "Without spin–orbit coupling, the gap in r²SCAN of a compound of Pb, Bi or Po can be far wider than the real one, as it is in PbTe and Bi₂Te₃.", "With spin–orbit coupling a gap in r²SCAN is usually too narrow, so it needn't be nearer the real one than the gap without."], "caution": "The crystal's structure or ground state is in some doubt; see the notes after the results.", "values": {"sites": {"Bi": {"Vzz_1e21_V_per_m2": -26.9, "asymmetry": 0.26, "Vzz_axis": "at 37° to its shortest bond (to O)", "isotope": "209Bi", "quadrupole_coupling_size_MHz": 274, "highest_NQR_line_MHz": 45.5}, "O": {"Vzz_1e21_V_per_m2": -5.09, "asymmetry": 0.72, "isotope": "17O", "quadrupole_coupling_size_MHz": 3.15, "highest_NQR_line_MHz": 0.874}, "S": {"Vzz_1e21_V_per_m2": 4.1, "asymmetry": 0.01, "isotope": "33S", "quadrupole_coupling_size_MHz": 6.87, "highest_NQR_line_MHz": 3.44}}}, "structure": {"cell": {"a": 9.629, "b": 7.86, "c": 6.748, "beta": 127.72}, "sites": [["Bi", "8f", 0.1547, 0.1537, 0.1722], ["O", "8f", 0.1282, 0.091, 0.5052], ["S", "4e", 0, 0.6383, 0.25]], "relaxed_in": "r²SCAN", "starting_structure": "a calculated one from the Alexandria database"}, "ground_state": {"method": "r²SCAN", "program": "dft", "energy_above_hull_meV_per_atom": 124, "magnetic_order": "none"}, "notes_on_the_results": {"notes": ["By Löwdin's projections, Bi's p orbital along the axis of Vzz holds 0.62 electrons, and the two across it 0.59 each on average. These counts move charge from anions to cations, so they compare only between sites with like neighbours, and to about 0.03 electron. In our tests an imbalance of under 0.2 electron followed the gradient poorly.", "The remaining notes are on the crystal's structure and ground state.", "The crystal lies 124 meV per atom above another structure of this formula, one from the Materials Project in space group Pnnm."]}, "run_times": {"this_property": ["r²SCAN single point with electric field gradients (10 atoms, 200 k-points, 800 eV cutoff): 29 s on 4 vCPUs (AMD EPYC).", "r²SCAN single point (10 atoms, 200 k-points): 17 s on 4 vCPUs (AMD EPYC).", "Together these used 3.1 vCPU-minutes."]}}